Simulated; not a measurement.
{"material": "amorphous Ca₀.₉Pr₀.₁O₁.₀₅ on GaN", "family": "amorphous insulators on GaN and silicon carbide", "design": {"channel": "GaN", "host": "Ca", "guest": "Pr", "share": 0.1, "nitrogen": 0}, "what": "one periodic stack of partly crystallised Ca₀.₉Pr₀.₁O₁.₀₅ and GaN(0001), with two interfaces", "formula": "Ca50Ga120Pr6H18N120O68", "method": "Quenched from the melt with the learned potential PET-MAD, and partly relaxed in r²SCAN (our DFT code) with the channel's inner planes held. The barriers use this stack's line-up, HSE06 edges for the channel, and dielectric-dependent PBE0 edges for the vibrating glass. The channel is two mirrored halves, whose backs are capped with hydrogen and face each other across a gap.", "check_against_measurements": {"summary": "Barriers for holes were compared with 18 photoemission values from three groups, mostly of simple oxides on GaN. A change of insulator within one group's values was 0.63 eV off, against 1.03 eV for predicting no change, but among the metal oxides alone it was hardly better than predicting no change. Barriers for electrons failed the same check (1.6 eV off, no better than no change), and oxynitrides, the interface's own dipole and the other properties are unchecked.", "properties": {"barrier for holes": {"bar": "missed, with an error in a change of 0.63 eV, where 0.5 was allowed and predicting no change gives 1.03", "least_change_taken_as_resolved": "0.65 eV"}}, "failed": {"barrier for electrons": "an error in a change of 1.63 eV, against a bar of 0.50 and 1.60 for predicting no change"}}, "known_limit": "Against 12 measured cases on GaN and SiC, ten of this method's conduction edges were within about 0.8 eV, as often high as low. MgO's was about 3 eV too low, and that of an oxide of Al and Ti 1.5 eV too high. So a change in the barrier for electrons between insulators was no better than predicting none. Where our DFT code holds a lanthanide's 4f shell in the core, it uses pslibrary's PAW files with an added f projector. That projector was set by agreement with VASP, so a repeat in VASP isn't wholly independent.", "caveats": ["The learned potential treated Pr as La. DFT has Pr with its 4f shell in the core, so the edges leave out any 4f levels.", "By our own rule, a cell is partly crystallised if its cations' strongest Bragg peak is over half a perfect crystal's. Glassy ones have 0.15 to 0.4 of it, and some lie between.", "The hybrid's gaps of these glasses can miss those of real films by about 2 eV either way. Silica's is 9.9 eV against a measured 8.9 (Afanas'ev and Stesmans, 2000), and MgO's barriers on GaN are 2.3 eV for holes and 0.1 for electrons, against a measured 1.2 and 2.8 (Supardan and colleagues, 2019)."], "caution": "Some of these results are doubtful; see the notes after them.", "quench_ps": 13.8, "partly_crystallised": true, "strongest_bragg_peak_of_the_cations": 0.546, "barriers_ev": {"electrons": 2.019, "holes": -0.392}, "r2scan_gap_at_one_k_point_ev": 0.101, "largest_force_left_ev_angstrom": 0.197, "structure_from_learned_potential": {"lattice_angstrom": [[9.567, 5.524, 0.0], [-9.567, 5.524, 0.0], [0.0, 0.0, 57.405]], "sites_fractional": [["Ga", 0.9965, 0.4852, 0.4904], ["Ga", 0.1681, 0.8321, 0.4822], ["Ga", 0.9998, 0.0091, 0.49], ["Ga", 0.1837, 0.3368, 0.4898], ["Ga", 0.3337, 0.6766, 0.4905], ["Ga", 0.3331, 0.1534, 0.4899], ["Ga", 0.5028, 0.5005, 0.4822], ["Ga", 0.6652, 0.8191, 0.4907], ["Ga", 0.5213, 0.0047, 0.4908], ["Ga", 0.6674, 0.3431, 0.4905], ["Ga", 0.8528, 0.6699, 0.4904], ["Ga", 0.8343, 0.1663, 0.4826], ["N", 0.1598, 0.6585, 0.4776], ["N", 0.3454, 0.9941, 0.4775], ["N", 0.1725, 0.1656, 0.4781], ["N", 0.3393, 0.5114, 0.4773], ["N", 0.5061, 0.8327, 0.4784], ["N", 0.4943, 0.3268, 0.4776], ["N", 0.6791, 0.6619, 0.4773], ["N", 0.8266, 0.9929, 0.4777], ["N", 0.672, 0.1784, 0.4771], ["N", 0.8386, 0.4989, 0.478], ["N", 0.0056, 0.8445, 0.4771], ["N", 0.0107, 0.3279, 0.4771], ["Ga", 0.1657, 0.6634, 0.4431], ["Ga", 0.3368, 0.0012, 0.4431], ["Ga", 0.1673, 0.1664, 0.4441], ["Ga", 0.3322, 0.5015, 0.443], ["Ga", 0.5008, 0.8334, 0.4443], ["Ga", 0.4994, 0.3305, 0.4431], ["Ga", 0.6702, 0.6683, 0.443], ["Ga", 0.8323, 0.9972, 0.4432], ["Ga", 0.6654, 0.1681, 0.443], ["Ga", 0.8339, 0.4998, 0.4441], ["Ga", 0.9986, 0.8346, 0.4429], ["Ga", 0.0029, 0.3345, 0.443], ["N", 0.0, 0.5, 0.4324], ["N", 0.1667, 0.8333, 0.4324], ["N", 0.0, 0.0, 0.4324], ["N", 0.1667, 0.3333, 0.4324], ["N", 0.3333, 0.6667, 0.4324], ["N", 0.3333, 0.1667, 0.4324], ["N", 0.5, 0.5, 0.4324], ["N", 0.6667, 0.8333, 0.4324], ["N", 0.5, 0.0, 0.4324], ["N", 0.6667, 0.3333, 0.4324], ["N", 0.8333, 0.6667, 0.4324], ["N", 0.8333, 0.1667, 0.4324], ["Ga", 0.0, 0.5, 0.3983], ["Ga", 0.1667, 0.8333, 0.3983], ["Ga", 0.0, 0.0, 0.3983], ["Ga", 0.1667, 0.3333, 0.3983], ["Ga", 0.3333, 0.6667, 0.3983], ["Ga", 0.3333, 0.1667, 0.3983], ["Ga", 0.5, 0.5, 0.3983], ["Ga", 0.6667, 0.8333, 0.3983], ["Ga", 0.5, 0.0, 0.3983], ["Ga", 0.6667, 0.3333, 0.3983], ["Ga", 0.8333, 0.6667, 0.3983], ["Ga", 0.8333, 0.1667, 0.3983], ["N", 0.1667, 0.6667, 0.3871], ["N", 0.3333, 1.0, 0.3871], ["N", 0.1667, 0.1667, 0.3871], ["N", 0.3333, 0.5, 0.3871], ["N", 0.5, 0.8333, 0.3871], ["N", 0.5, 0.3333, 0.3871], ["N", 0.6667, 0.6667, 0.3871], ["N", 0.8333, 1.0, 0.3871], ["N", 0.6667, 0.1667, 0.3871], ["N", 0.8333, 0.5, 0.3871], ["N", 0.0, 0.8333, 0.3871], ["N", 1.0, 0.3333, 0.3871], ["Ga", 0.1667, 0.6667, 0.353], ["Ga", 0.3333, 1.0, 0.353], ["Ga", 0.1667, 0.1667, 0.353], ["Ga", 0.3333, 0.5, 0.353], ["Ga", 0.5, 0.8333, 0.353], ["Ga", 0.5, 0.3333, 0.353], ["Ga", 0.6667, 0.6667, 0.353], ["Ga", 0.8333, 1.0, 0.353], ["Ga", 0.6667, 0.1667, 0.353], ["Ga", 0.8333, 0.5, 0.353], ["Ga", 0.0, 0.8333, 0.353], ["Ga", 1.0, 0.3333, 0.353], ["N", 0.0, 0.5, 0.3419], ["N", 0.1667, 0.8333, 0.3419], ["N", 0.0, 0.0, 0.3419], ["N", 0.1667, 0.3333, 0.3419], ["N", 0.3333, 0.6667, 0.3419], ["N", 0.3333, 0.1667, 0.3419], ["N", 0.5, 0.5, 0.3419], ["N", 0.6667, 0.8333, 0.3419], ["N", 0.5, 0.0, 0.3419], ["N", 0.6667, 0.3333, 0.3419], ["N", 0.8333, 0.6667, 0.3419], ["N", 0.8333, 0.1667, 0.3419], ["Ga", 0.0, 0.5, 0.3078], ["Ga", 0.1667, 0.8333, 0.3078], ["Ga", 0.0, 0.0, 0.3078], ["Ga", 0.1667, 0.3333, 0.3078], ["Ga", 0.3333, 0.6667, 0.3078], ["Ga", 0.3333, 0.1667, 0.3078], ["Ga", 0.5, 0.5, 0.3078], ["Ga", 0.6667, 0.8333, 0.3078], ["Ga", 0.5, 0.0, 0.3078], ["Ga", 0.6667, 0.3333, 0.3078], ["Ga", 0.8333, 0.6667, 0.3078], ["Ga", 0.8333, 0.1667, 0.3078], ["N", 0.1667, 0.6667, 0.2966], ["N", 0.3333, 1.0, 0.2966], ["N", 0.1667, 0.1667, 0.2966], ["N", 0.3333, 0.5, 0.2966], ["N", 0.5, 0.8333, 0.2966], ["N", 0.5, 0.3333, 0.2966], ["N", 0.6667, 0.6667, 0.2966], ["N", 0.8333, 1.0, 0.2966], ["N", 0.6667, 0.1667, 0.2966], ["N", 0.8333, 0.5, 0.2966], ["N", 0.0, 0.8333, 0.2966], ["N", 1.0, 0.3333, 0.2966], ["H", 0.3333, 1.0, 0.2789], ["H", 0.1667, 0.1667, 0.2789], ["H", 0.3333, 0.5, 0.2789], ["H", 0.5, 0.8333, 0.2789], ["H", 0.6667, 0.6667, 0.2789], ["H", 0.6667, 0.1667, 0.2789], ["H", 0.8333, 0.5, 0.2789], ["H", 0.0, 0.8333, 0.2789], ["H", 1.0, 0.3333, 0.2789], ["Ga", 0.9998, 0.4959, 0.9991], ["Ga", 0.1653, 0.8289, 0.9959], ["Ga", 0.0022, 0.0026, 0.9981], ["Ga", 0.1681, 0.3295, 0.0062], ["Ga", 0.3372, 0.6662, 0.9992], ["Ga", 0.333, 0.1671, 0.9978], ["Ga", 0.5039, 0.4998, 0.005], ["Ga", 0.6654, 0.8395, 0.9974], ["Ga", 0.4948, 0.9951, 0.0006], ["Ga", 0.6716, 0.331, 0.9973], ["Ga", 0.8339, 0.6665, 0.9977], ["Ga", 0.8342, 0.1636, 0.0086], ["N", 0.1673, 0.6632, 0.0103], ["N", 0.3283, 0.9988, 0.0103], ["N", 0.1679, 0.1639, 0.0118], ["N", 0.3347, 0.4966, 0.012], ["N", 0.5006, 0.8316, 0.0117], ["N", 0.5051, 0.3321, 0.0104], ["N", 0.6673, 0.6717, 0.0101], ["N", 0.8344, 0.9962, 0.0119], ["N", 0.667, 0.1659, 0.0117], ["N", 0.8333, 0.4988, 0.0103], ["N", 0.0004, 0.8338, 0.0095], ["N", 0.0028, 0.332, 0.0127], ["Ga", 0.167, 0.6677, 0.0442], ["Ga", 0.331, 0.9985, 0.0443], ["Ga", 0.1668, 0.1637, 0.0458], ["Ga", 0.3343, 0.5019, 0.0465], ["Ga", 0.5007, 0.8333, 0.045], ["Ga", 0.5005, 0.331, 0.0451], ["Ga", 0.6694, 0.6696, 0.045], ["Ga", 0.8335, 0.996, 0.046], ["Ga", 0.6636, 0.1667, 0.046], ["Ga", 0.8329, 0.5001, 0.0443], ["Ga", 0.0011, 0.8329, 0.0438], ["Ga", 0.0012, 0.3359, 0.0471], ["N", 0.0, 0.5, 0.0564], ["N", 0.1667, 0.8333, 0.0564], ["N", 0.0, 0.0, 0.0564], ["N", 0.1667, 0.3333, 0.0564], ["N", 0.3333, 0.6667, 0.0564], ["N", 0.3333, 0.1667, 0.0564], ["N", 0.5, 0.5, 0.0564], ["N", 0.6667, 0.8333, 0.0564], ["N", 0.5, 0.0, 0.0564], ["N", 0.6667, 0.3333, 0.0564], ["N", 0.8333, 0.6667, 0.0564], ["N", 0.8333, 0.1667, 0.0564], ["Ga", 0.0, 0.5, 0.0905], ["Ga", 0.1667, 0.8333, 0.0905], ["Ga", 0.0, 0.0, 0.0905], ["Ga", 0.1667, 0.3333, 0.0905], ["Ga", 0.3333, 0.6667, 0.0905], ["Ga", 0.3333, 0.1667, 0.0905], ["Ga", 0.5, 0.5, 0.0905], ["Ga", 0.6667, 0.8333, 0.0905], ["Ga", 0.5, 0.0, 0.0905], ["Ga", 0.6667, 0.3333, 0.0905], ["Ga", 0.8333, 0.6667, 0.0905], ["Ga", 0.8333, 0.1667, 0.0905], ["N", 0.1667, 0.6667, 0.1016], ["N", 0.3333, 1.0, 0.1016], ["N", 0.1667, 0.1667, 0.1016], ["N", 0.3333, 0.5, 0.1016], ["N", 0.5, 0.8333, 0.1016], ["N", 0.5, 0.3333, 0.1016], ["N", 0.6667, 0.6667, 0.1016], ["N", 0.8333, 1.0, 0.1016], ["N", 0.6667, 0.1667, 0.1016], ["N", 0.8333, 0.5, 0.1016], ["N", 0.0, 0.8333, 0.1016], ["N", 1.0, 0.3333, 0.1016], ["Ga", 0.1667, 0.6667, 0.1357], ["Ga", 0.3333, 1.0, 0.1357], ["Ga", 0.1667, 0.1667, 0.1357], ["Ga", 0.3333, 0.5, 0.1357], ["Ga", 0.5, 0.8333, 0.1357], ["Ga", 0.5, 0.3333, 0.1357], ["Ga", 0.6667, 0.6667, 0.1357], ["Ga", 0.8333, 1.0, 0.1357], ["Ga", 0.6667, 0.1667, 0.1357], ["Ga", 0.8333, 0.5, 0.1357], ["Ga", 0.0, 0.8333, 0.1357], ["Ga", 1.0, 0.3333, 0.1357], ["N", 0.0, 0.5, 0.1469], ["N", 0.1667, 0.8333, 0.1469], ["N", 0.0, 0.0, 0.1469], ["N", 0.1667, 0.3333, 0.1469], ["N", 0.3333, 0.6667, 0.1469], ["N", 0.3333, 0.1667, 0.1469], ["N", 0.5, 0.5, 0.1469], ["N", 0.6667, 0.8333, 0.1469], ["N", 0.5, 0.0, 0.1469], ["N", 0.6667, 0.3333, 0.1469], ["N", 0.8333, 0.6667, 0.1469], ["N", 0.8333, 0.1667, 0.1469], ["Ga", 0.0, 0.5, 0.181], ["Ga", 0.1667, 0.8333, 0.181], ["Ga", 0.0, 0.0, 0.181], ["Ga", 0.1667, 0.3333, 0.181], ["Ga", 0.3333, 0.6667, 0.181], ["Ga", 0.3333, 0.1667, 0.181], ["Ga", 0.5, 0.5, 0.181], ["Ga", 0.6667, 0.8333, 0.181], ["Ga", 0.5, 0.0, 0.181], ["Ga", 0.6667, 0.3333, 0.181], ["Ga", 0.8333, 0.6667, 0.181], ["Ga", 0.8333, 0.1667, 0.181], ["N", 0.1667, 0.6667, 0.1921], ["N", 0.3333, 1.0, 0.1921], ["N", 0.1667, 0.1667, 0.1921], ["N", 0.3333, 0.5, 0.1921], ["N", 0.5, 0.8333, 0.1921], ["N", 0.5, 0.3333, 0.1921], ["N", 0.6667, 0.6667, 0.1921], ["N", 0.8333, 1.0, 0.1921], ["N", 0.6667, 0.1667, 0.1921], ["N", 0.8333, 0.5, 0.1921], ["N", 0.0, 0.8333, 0.1921], ["N", 1.0, 0.3333, 0.1921], ["H", 0.3333, 1.0, 0.2099], ["H", 0.1667, 0.1667, 0.2099], ["H", 0.3333, 0.5, 0.2099], ["H", 0.5, 0.8333, 0.2099], ["H", 0.6667, 0.6667, 0.2099], ["H", 0.6667, 0.1667, 0.2099], ["H", 0.8333, 0.5, 0.2099], ["H", 0.0, 0.8333, 0.2099], ["H", 1.0, 0.3333, 0.2099], ["Ca", 0.7298, 0.1211, 0.9554], ["Ca", 0.0403, 0.8243, 0.7836], ["Pr", 0.1965, 0.6145, 0.6852], ["O", 0.427, 0.2951, 0.564], ["Ca", 0.1284, 0.8298, 0.9251], ["Ca", 0.1152, 0.7344, 0.7367], ["O", 0.397, 0.9345, 0.5633], ["O", 0.1893, 0.9481, 0.7564], ["O", 0.3184, 0.7472, 0.9178], ["O", 0.3091, 0.7103, 0.521], ["O", 0.0989, 0.3993, 0.6613], ["Ca", 0.7638, 0.4372, 0.7395], ["O", 0.0841, 0.6076, 0.565], ["Ca", 0.2085, 0.286, 0.6856], ["Ca", 0.3356, 0.5136, 0.6416], ["O", 0.0064, 0.1865, 0.7093], ["O", 0.6051, 0.0405, 0.5199], ["O", 0.811, 0.6554, 0.9664], ["Ca", 0.8483, 0.8481, 0.948], ["O", 0.2063, 0.1669, 0.6061], ["Ca", 0.9814, 0.7101, 0.5889], ["O", 0.3109, 0.0533, 0.919], ["O", 0.23, 0.612, 0.7519], ["O", 0.9873, 0.4471, 0.9688], ["Pr", 0.6747, 0.0691, 0.5962], ["Ca", 0.8583, 0.8292, 0.5412], ["O", 0.0479, 0.8706, 0.8305], ["Ca", 0.1572, 0.6264, 0.8925], ["Ca", 0.6455, 0.3813, 0.5907], ["Ca", 0.5459, 0.3051, 0.6899], ["Ca", 0.8531, 0.2706, 0.6938], ["O", 0.5174, 0.5295, 0.6137], ["Ca", 0.5368, 0.5071, 0.5422], ["O", 0.0113, 0.5859, 0.9201], ["O", 0.9768, 0.0418, 0.5208], ["O", 0.5996, 0.0495, 0.925], ["O", 0.9318, 0.7006, 0.5197], ["Ca", 0.5248, 0.8354, 0.5415], ["Ca", 0.4328, 0.095, 0.7366], ["Ca", 0.8719, 0.9615, 0.6925], ["O", 0.8898, 0.8237, 0.604], ["O", 0.3302, 0.1957, 0.9671], ["O", 0.8072, 0.9999, 0.6177], ["Ca", 0.3187, 0.1723, 0.6405], ["Ca", 0.1713, 0.6121, 0.9497], ["Ca", 0.4332, 0.7043, 0.7266], ["O", 0.203, 0.4989, 0.6078], ["O", 0.9945, 0.9218, 0.9176], ["O", 0.6446, 0.3762, 0.521], ["O", 0.2258, 0.3168, 0.7534], ["Ca", 0.3197, 0.3914, 0.5905], ["O", 0.7485, 0.9537, 0.5655], ["O", 0.75, 0.0703, 0.6665], ["Pr", 0.1913, 0.1674, 0.5439], ["Ca", 0.5493, 0.9676, 0.6925], ["Ca", 0.3332, 0.8608, 0.6411], ["O", 0.2534, 0.3663, 0.5197], ["O", 0.6578, 0.8531, 0.7114], ["Ca", 0.1656, 0.111, 0.9389], ["O", 0.6779, 0.3031, 0.9659], ["O", 0.7522, 0.402, 0.6645], ["O", 0.0572, 0.2643, 0.5647], ["Pr", 0.6668, 0.7317, 0.5927], ["Ca", 0.1119, 0.3997, 0.7318], ["Ca", 0.4182, 0.9607, 0.9002], ["O", 0.7354, 0.6081, 0.5644], ["Ca", 0.6499, 0.8524, 0.6468], ["Ca", 0.4436, 0.4001, 0.734], ["Ca", 0.3098, 0.0446, 0.5897], ["Ca", 0.4716, 0.143, 0.9471], ["O", 0.403, 0.7257, 0.6598], ["O", 0.2002, 0.8318, 0.6092], ["O", 0.0867, 0.7262, 0.6626], ["O", 0.316, 0.8371, 0.7089], ["O", 0.9046, 0.6665, 0.7578], ["O", 0.633, 0.1802, 0.7088], ["Ca", 0.1334, 0.0997, 0.7359], ["Ca", 0.7379, 0.7162, 0.7334], ["O", 0.4272, 0.6121, 0.565], ["Ca", 0.8521, 0.1608, 0.5419], ["O", 0.1996, 0.8257, 0.878], ["O", 0.9812, 0.5003, 0.7113], ["O", 0.1568, 0.8007, 0.9646], ["O", 0.7554, 0.2742, 0.5662], ["Ca", 0.1823, 0.4987, 0.5404], ["O", 0.2897, 0.4984, 0.7061], ["O", 0.3585, 0.6446, 0.9689], ["O", 0.8511, 0.2713, 0.6204], ["O", 0.9731, 0.4172, 0.5203], ["O", 0.5104, 0.8468, 0.6127], ["O", 0.4184, 0.3716, 0.6603], ["O", 0.5076, 0.0011, 0.9696], ["O", 0.6891, 0.8864, 0.9664], ["Ca", 0.654, 0.5213, 0.6434], ["O", 0.7765, 0.7418, 0.6586], ["O", 0.8293, 0.5305, 0.6133], ["O", 0.6472, 0.7544, 0.5207], ["O", 0.5224, 0.1676, 0.6114], ["O", 0.6773, 0.5181, 0.7122], ["O", 0.549, 0.299, 0.7509], ["Ca", 0.2035, 0.958, 0.6882], ["Ca", 0.8525, 0.4966, 0.5417], ["Ca", 0.9843, 0.8473, 0.6405], ["Ca", 0.6475, 0.1922, 0.6457], ["Ca", 0.331, 0.5184, 0.7721], ["Ca", 0.9854, 0.389, 0.5884], ["O", 0.5215, 0.6129, 0.7513], ["Ca", 0.8465, 0.4998, 0.9484], ["Ca", 0.1963, 0.8318, 0.5406], ["O", 0.0032, 0.0367, 0.9674], ["Pr", 0.3088, 0.7166, 0.5894], ["Ca", 0.4887, 0.8307, 0.946], ["Pr", 0.0716, 0.9061, 0.8649], ["O", 0.1032, 0.0637, 0.6612], ["O", 0.4211, 0.0595, 0.6626], ["Ca", 0.9491, 0.4855, 0.64], ["Ca", 0.9539, 0.1745, 0.6423], ["O", 0.3176, 0.1752, 0.7105], ["Ca", 0.527, 0.1674, 0.5421], ["Ca", 0.9862, 0.0405, 0.5909], ["O", 0.9833, 0.8494, 0.7085], ["O", 0.0919, 0.9389, 0.5619], ["Ca", 0.8717, 0.6326, 0.6884], ["O", 0.317, 0.092, 0.5203]]}, "structure_after_r2scan": {"lattice_angstrom": [[9.567, 5.524, 0.0], [-9.567, 5.524, 0.0], [0.0, 0.0, 57.405]], "sites_fractional": [["Ga", 0.9966, 0.4869, 0.4911], ["Ga", 0.1672, 0.8325, 0.4836], ["Ga", 0.9997, 0.0097, 0.4905], ["Ga", 0.1827, 0.3373, 0.4905], ["Ga", 0.3339, 0.6773, 0.4908], ["Ga", 0.3325, 0.1542, 0.4906], ["Ga", 0.5017, 0.5005, 0.4836], ["Ga", 0.6647, 0.8208, 0.4911], ["Ga", 0.5191, 0.0045, 0.4911], ["Ga", 0.6674, 0.3431, 0.4912], ["Ga", 0.8511, 0.6702, 0.4909], ["Ga", 0.8333, 0.1663, 0.4842], ["N", 0.1599, 0.6598, 0.4778], ["N", 0.3438, 0.9947, 0.4777], ["N", 0.1724, 0.1666, 0.4783], ["N", 0.3388, 0.5114, 0.4775], ["N", 0.5057, 0.8336, 0.4783], ["N", 0.4944, 0.3277, 0.4779], ["N", 0.6774, 0.6623, 0.4776], ["N", 0.8269, 0.9942, 0.4778], ["N", 0.6717, 0.1783, 0.4774], ["N", 0.8382, 0.4997, 0.4782], ["N", 0.0051, 0.8446, 0.4774], ["N", 0.0093, 0.3283, 0.4776], ["Ga", 0.1655, 0.6638, 0.4437], ["Ga", 0.3365, 0.0008, 0.4436], ["Ga", 0.1674, 0.1666, 0.4445], ["Ga", 0.3325, 0.5018, 0.4435], ["Ga", 0.5008, 0.8335, 0.4446], ["Ga", 0.4993, 0.3308, 0.4437], ["Ga", 0.6699, 0.6679, 0.4436], ["Ga", 0.8322, 0.9977, 0.4437], ["Ga", 0.6658, 0.1684, 0.4436], ["Ga", 0.8339, 0.4999, 0.4446], ["Ga", 0.9989, 0.8349, 0.4435], ["Ga", 0.0026, 0.3341, 0.4437], ["N", 0.0, 0.5, 0.4324], ["N", 0.1667, 0.8333, 0.4324], ["N", 0.0, 0.0, 0.4324], ["N", 0.1667, 0.3333, 0.4324], ["N", 0.3333, 0.6667, 0.4324], ["N", 0.3333, 0.1667, 0.4324], ["N", 0.5, 0.5, 0.4324], ["N", 0.6667, 0.8333, 0.4324], ["N", 0.5, 0.0, 0.4324], ["N", 0.6667, 0.3333, 0.4324], ["N", 0.8333, 0.6667, 0.4324], ["N", 0.8333, 0.1667, 0.4324], ["Ga", 0.0, 0.5, 0.3983], ["Ga", 0.1667, 0.8333, 0.3983], ["Ga", 0.0, 0.0, 0.3983], ["Ga", 0.1667, 0.3333, 0.3983], ["Ga", 0.3333, 0.6667, 0.3983], ["Ga", 0.3333, 0.1667, 0.3983], ["Ga", 0.5, 0.5, 0.3983], ["Ga", 0.6667, 0.8333, 0.3983], ["Ga", 0.5, 0.0, 0.3983], ["Ga", 0.6667, 0.3333, 0.3983], ["Ga", 0.8333, 0.6667, 0.3983], ["Ga", 0.8333, 0.1667, 0.3983], ["N", 0.1667, 0.6667, 0.3871], ["N", 0.3333, 1.0, 0.3871], ["N", 0.1667, 0.1667, 0.3871], ["N", 0.3333, 0.5, 0.3871], ["N", 0.5, 0.8333, 0.3871], ["N", 0.5, 0.3333, 0.3871], ["N", 0.6667, 0.6667, 0.3871], ["N", 0.8333, 1.0, 0.3871], ["N", 0.6667, 0.1667, 0.3871], ["N", 0.8333, 0.5, 0.3871], ["N", 0.0, 0.8333, 0.3871], ["N", 1.0, 0.3333, 0.3871], ["Ga", 0.1667, 0.6667, 0.353], ["Ga", 0.3333, 1.0, 0.353], ["Ga", 0.1667, 0.1667, 0.353], ["Ga", 0.3333, 0.5, 0.353], ["Ga", 0.5, 0.8333, 0.353], ["Ga", 0.5, 0.3333, 0.353], ["Ga", 0.6667, 0.6667, 0.353], ["Ga", 0.8333, 1.0, 0.353], ["Ga", 0.6667, 0.1667, 0.353], ["Ga", 0.8333, 0.5, 0.353], ["Ga", 0.0, 0.8333, 0.353], ["Ga", 1.0, 0.3333, 0.353], ["N", 0.0, 0.5, 0.3419], ["N", 0.1667, 0.8333, 0.3419], ["N", 0.0, 0.0, 0.3419], ["N", 0.1667, 0.3333, 0.3419], ["N", 0.3333, 0.6667, 0.3419], ["N", 0.3333, 0.1667, 0.3419], ["N", 0.5, 0.5, 0.3419], ["N", 0.6667, 0.8333, 0.3419], ["N", 0.5, 0.0, 0.3419], ["N", 0.6667, 0.3333, 0.3419], ["N", 0.8333, 0.6667, 0.3419], ["N", 0.8333, 0.1667, 0.3419], ["Ga", 0.0, 0.5, 0.3078], ["Ga", 0.1667, 0.8333, 0.3078], ["Ga", 0.0, 0.0, 0.3078], ["Ga", 0.1667, 0.3333, 0.3078], ["Ga", 0.3333, 0.6667, 0.3078], ["Ga", 0.3333, 0.1667, 0.3078], ["Ga", 0.5, 0.5, 0.3078], ["Ga", 0.6667, 0.8333, 0.3078], ["Ga", 0.5, 0.0, 0.3078], ["Ga", 0.6667, 0.3333, 0.3078], ["Ga", 0.8333, 0.6667, 0.3078], ["Ga", 0.8333, 0.1667, 0.3078], ["N", 0.1667, 0.6667, 0.2966], ["N", 0.3333, 1.0, 0.2966], ["N", 0.1667, 0.1667, 0.2966], ["N", 0.3333, 0.5, 0.2966], ["N", 0.5, 0.8333, 0.2966], ["N", 0.5, 0.3333, 0.2966], ["N", 0.6667, 0.6667, 0.2966], ["N", 0.8333, 1.0, 0.2966], ["N", 0.6667, 0.1667, 0.2966], ["N", 0.8333, 0.5, 0.2966], ["N", 0.0, 0.8333, 0.2966], ["N", 1.0, 0.3333, 0.2966], ["H", 0.3333, 1.0, 0.2789], ["H", 0.1667, 0.1667, 0.2789], ["H", 0.3333, 0.5, 0.2789], ["H", 0.5, 0.8333, 0.2789], ["H", 0.6667, 0.6667, 0.2789], ["H", 0.6667, 0.1667, 0.2789], ["H", 0.8333, 0.5, 0.2789], ["H", 0.0, 0.8333, 0.2789], ["H", 1.0, 0.3333, 0.2789], ["Ga", 0.9984, 0.4964, 0.999], ["Ga", 0.1639, 0.8295, 0.996], ["Ga", 0.0009, 0.002, 0.9981], ["Ga", 0.1674, 0.3304, 0.0055], ["Ga", 0.3357, 0.6664, 0.999], ["Ga", 0.3308, 0.1679, 0.998], ["Ga", 0.5025, 0.5001, 0.0044], ["Ga", 0.6644, 0.8404, 0.9973], ["Ga", 0.4933, 0.9959, 0.0006], ["Ga", 0.6697, 0.3317, 0.9974], ["Ga", 0.8329, 0.6679, 0.9976], ["Ga", 0.8343, 0.1646, 0.0079], ["N", 0.1663, 0.6639, 0.0102], ["N", 0.3271, 0.9994, 0.0103], ["N", 0.1659, 0.1644, 0.0117], ["N", 0.334, 0.4978, 0.0118], ["N", 0.4995, 0.8322, 0.0114], ["N", 0.5034, 0.3326, 0.0104], ["N", 0.6663, 0.6722, 0.0099], ["N", 0.8336, 0.9969, 0.0117], ["N", 0.6665, 0.1665, 0.0115], ["N", 0.8321, 0.4998, 0.0101], ["N", 0.9996, 0.8339, 0.0096], ["N", 0.0022, 0.3332, 0.0125], ["Ga", 0.1668, 0.6677, 0.0441], ["Ga", 0.3307, 0.9986, 0.0443], ["Ga", 0.1665, 0.1639, 0.0456], ["Ga", 0.3341, 0.5019, 0.0463], ["Ga", 0.5004, 0.8332, 0.0449], ["Ga", 0.5004, 0.3314, 0.045], ["Ga", 0.6691, 0.6696, 0.0448], ["Ga", 0.8335, 0.9963, 0.0457], ["Ga", 0.6637, 0.1667, 0.0458], ["Ga", 0.8329, 0.5004, 0.0442], ["Ga", 0.0009, 0.8329, 0.0438], ["Ga", 0.0011, 0.3359, 0.0469], ["N", 0.0, 0.5, 0.0564], ["N", 0.1667, 0.8333, 0.0564], ["N", 0.0, 0.0, 0.0564], ["N", 0.1667, 0.3333, 0.0564], ["N", 0.3333, 0.6667, 0.0564], ["N", 0.3333, 0.1667, 0.0564], ["N", 0.5, 0.5, 0.0564], ["N", 0.6667, 0.8333, 0.0564], ["N", 0.5, 0.0, 0.0564], ["N", 0.6667, 0.3333, 0.0564], ["N", 0.8333, 0.6667, 0.0564], ["N", 0.8333, 0.1667, 0.0564], ["Ga", 0.0, 0.5, 0.0905], ["Ga", 0.1667, 0.8333, 0.0905], ["Ga", 0.0, 0.0, 0.0905], ["Ga", 0.1667, 0.3333, 0.0905], ["Ga", 0.3333, 0.6667, 0.0905], ["Ga", 0.3333, 0.1667, 0.0905], ["Ga", 0.5, 0.5, 0.0905], ["Ga", 0.6667, 0.8333, 0.0905], ["Ga", 0.5, 0.0, 0.0905], ["Ga", 0.6667, 0.3333, 0.0905], ["Ga", 0.8333, 0.6667, 0.0905], ["Ga", 0.8333, 0.1667, 0.0905], ["N", 0.1667, 0.6667, 0.1016], ["N", 0.3333, 1.0, 0.1016], ["N", 0.1667, 0.1667, 0.1016], ["N", 0.3333, 0.5, 0.1016], ["N", 0.5, 0.8333, 0.1016], ["N", 0.5, 0.3333, 0.1016], ["N", 0.6667, 0.6667, 0.1016], ["N", 0.8333, 1.0, 0.1016], ["N", 0.6667, 0.1667, 0.1016], ["N", 0.8333, 0.5, 0.1016], ["N", 0.0, 0.8333, 0.1016], ["N", 1.0, 0.3333, 0.1016], ["Ga", 0.1667, 0.6667, 0.1357], ["Ga", 0.3333, 1.0, 0.1357], ["Ga", 0.1667, 0.1667, 0.1357], ["Ga", 0.3333, 0.5, 0.1357], ["Ga", 0.5, 0.8333, 0.1357], ["Ga", 0.5, 0.3333, 0.1357], ["Ga", 0.6667, 0.6667, 0.1357], ["Ga", 0.8333, 1.0, 0.1357], ["Ga", 0.6667, 0.1667, 0.1357], ["Ga", 0.8333, 0.5, 0.1357], ["Ga", 0.0, 0.8333, 0.1357], ["Ga", 1.0, 0.3333, 0.1357], ["N", 0.0, 0.5, 0.1469], ["N", 0.1667, 0.8333, 0.1469], ["N", 0.0, 0.0, 0.1469], ["N", 0.1667, 0.3333, 0.1469], ["N", 0.3333, 0.6667, 0.1469], ["N", 0.3333, 0.1667, 0.1469], ["N", 0.5, 0.5, 0.1469], ["N", 0.6667, 0.8333, 0.1469], ["N", 0.5, 0.0, 0.1469], ["N", 0.6667, 0.3333, 0.1469], ["N", 0.8333, 0.6667, 0.1469], ["N", 0.8333, 0.1667, 0.1469], ["Ga", 0.0, 0.5, 0.181], ["Ga", 0.1667, 0.8333, 0.181], ["Ga", 0.0, 0.0, 0.181], ["Ga", 0.1667, 0.3333, 0.181], ["Ga", 0.3333, 0.6667, 0.181], ["Ga", 0.3333, 0.1667, 0.181], ["Ga", 0.5, 0.5, 0.181], ["Ga", 0.6667, 0.8333, 0.181], ["Ga", 0.5, 0.0, 0.181], ["Ga", 0.6667, 0.3333, 0.181], ["Ga", 0.8333, 0.6667, 0.181], ["Ga", 0.8333, 0.1667, 0.181], ["N", 0.1667, 0.6667, 0.1921], ["N", 0.3333, 1.0, 0.1921], ["N", 0.1667, 0.1667, 0.1921], ["N", 0.3333, 0.5, 0.1921], ["N", 0.5, 0.8333, 0.1921], ["N", 0.5, 0.3333, 0.1921], ["N", 0.6667, 0.6667, 0.1921], ["N", 0.8333, 1.0, 0.1921], ["N", 0.6667, 0.1667, 0.1921], ["N", 0.8333, 0.5, 0.1921], ["N", 0.0, 0.8333, 0.1921], ["N", 1.0, 0.3333, 0.1921], ["H", 0.3333, 1.0, 0.2099], ["H", 0.1667, 0.1667, 0.2099], ["H", 0.3333, 0.5, 0.2099], ["H", 0.5, 0.8333, 0.2099], ["H", 0.6667, 0.6667, 0.2099], ["H", 0.6667, 0.1667, 0.2099], ["H", 0.8333, 0.5, 0.2099], ["H", 0.0, 0.8333, 0.2099], ["H", 1.0, 0.3333, 0.2099], ["Ca", 0.7233, 0.1237, 0.9554], ["Ca", 0.9847, 0.8284, 0.7869], ["Pr", 0.147, 0.6306, 0.6892], ["O", 0.4171, 0.2897, 0.5649], ["Ca", 0.1242, 0.8334, 0.9256], ["Ca", 0.0611, 0.7416, 0.7404], ["O", 0.4028, 0.9369, 0.5647], ["O", 0.1336, 0.9574, 0.7599], ["O", 0.3112, 0.7527, 0.918], ["O", 0.3112, 0.713, 0.5211], ["O", 0.0537, 0.4188, 0.6647], ["Ca", 0.7085, 0.4403, 0.7426], ["O", 0.0958, 0.6222, 0.5648], ["Ca", 0.1628, 0.3019, 0.6905], ["Ca", 0.2726, 0.5211, 0.6464], ["O", 0.9568, 0.2017, 0.7134], ["O", 0.6009, 0.0394, 0.5201], ["O", 0.8109, 0.6604, 0.9662], ["Ca", 0.8419, 0.8497, 0.9472], ["O", 0.1996, 0.1651, 0.6082], ["Ca", 0.9953, 0.7291, 0.5898], ["O", 0.3043, 0.0596, 0.9198], ["O", 0.1788, 0.6239, 0.7564], ["O", 0.9834, 0.4477, 0.9685], ["Pr", 0.6706, 0.0728, 0.598], ["Ca", 0.8562, 0.8314, 0.5424], ["O", 0.9953, 0.8684, 0.8365], ["Ca", 0.1488, 0.6332, 0.8924], ["Ca", 0.645, 0.3905, 0.5933], ["Ca", 0.4927, 0.3017, 0.6931], ["Ca", 0.8063, 0.2841, 0.6972], ["O", 0.5351, 0.5065, 0.6117], ["Ca", 0.5295, 0.5065, 0.5442], ["O", 0.0055, 0.5904, 0.9204], ["O", 0.9769, 0.0436, 0.521], ["O", 0.5928, 0.0535, 0.9249], ["O", 0.929, 0.702, 0.5201], ["Ca", 0.5242, 0.8374, 0.5428], ["Ca", 0.3749, 0.099, 0.7407], ["Ca", 0.8179, 0.9769, 0.6977], ["O", 0.8839, 0.8197, 0.6069], ["O", 0.3258, 0.2, 0.9674], ["O", 0.8087, 0.0027, 0.6231], ["Ca", 0.2641, 0.1804, 0.6452], ["Ca", 0.166, 0.6152, 0.9496], ["Ca", 0.3832, 0.7175, 0.7311], ["O", 0.1985, 0.4998, 0.6097], ["O", 0.9883, 0.9256, 0.916], ["O", 0.6458, 0.3757, 0.5217], ["O", 0.176, 0.3301, 0.7573], ["Ca", 0.3154, 0.3901, 0.5931], ["O", 0.7533, 0.9554, 0.5677], ["O", 0.7035, 0.0747, 0.6706], ["Pr", 0.1895, 0.1683, 0.5452], ["Ca", 0.5015, 0.9768, 0.696], ["Ca", 0.2683, 0.8674, 0.6462], ["O", 0.2544, 0.3684, 0.5201], ["O", 0.6065, 0.8632, 0.7161], ["Ca", 0.1618, 0.1154, 0.9395], ["O", 0.6731, 0.3057, 0.9659], ["O", 0.7004, 0.4086, 0.6649], ["O", 0.0625, 0.2673, 0.5659], ["Pr", 0.6592, 0.7298, 0.594], ["Ca", 0.0622, 0.4146, 0.7358], ["Ca", 0.4097, 0.9661, 0.9002], ["O", 0.7312, 0.6135, 0.5644], ["Ca", 0.6095, 0.8584, 0.6491], ["Ca", 0.395, 0.4092, 0.738], ["Ca", 0.3137, 0.0545, 0.5916], ["Ca", 0.4674, 0.1479, 0.9474], ["O", 0.3521, 0.7407, 0.6622], ["O", 0.2068, 0.8396, 0.6095], ["O", 0.0464, 0.7526, 0.6661], ["O", 0.2656, 0.8479, 0.7129], ["O", 0.8513, 0.6739, 0.7611], ["O", 0.5869, 0.1911, 0.7122], ["Ca", 0.0831, 0.1141, 0.7404], ["Ca", 0.6867, 0.7225, 0.7368], ["O", 0.4219, 0.6137, 0.566], ["Ca", 0.8554, 0.1636, 0.5446], ["O", 0.1886, 0.8343, 0.8811], ["O", 0.9339, 0.5152, 0.7142], ["O", 0.1537, 0.8021, 0.9647], ["O", 0.752, 0.2635, 0.5673], ["Ca", 0.1845, 0.5021, 0.5423], ["O", 0.2395, 0.5135, 0.7103], ["O", 0.353, 0.6452, 0.9685], ["O", 0.8177, 0.2643, 0.6241], ["O", 0.9746, 0.4232, 0.5211], ["O", 0.5218, 0.8296, 0.6117], ["O", 0.3613, 0.3867, 0.663], ["O", 0.5024, 0.0035, 0.9696], ["O", 0.6852, 0.8886, 0.9662], ["Ca", 0.5852, 0.5182, 0.6494], ["O", 0.7219, 0.741, 0.6615], ["O", 0.8709, 0.52, 0.6058], ["O", 0.646, 0.7583, 0.521], ["O", 0.5214, 0.1599, 0.6111], ["O", 0.6234, 0.5216, 0.7153], ["O", 0.4965, 0.3031, 0.7546], ["Ca", 0.1456, 0.9673, 0.6924], ["Ca", 0.8531, 0.5025, 0.5431], ["Ca", 0.9282, 0.8668, 0.6443], ["Ca", 0.6042, 0.1914, 0.6476], ["Ca", 0.2807, 0.5304, 0.7759], ["Ca", 0.9756, 0.4024, 0.5914], ["O", 0.4703, 0.6214, 0.7552], ["Ca", 0.8417, 0.5011, 0.9483], ["Ca", 0.1994, 0.8333, 0.5425], ["O", 0.9996, 0.0318, 0.9672], ["Pr", 0.3095, 0.7215, 0.5915], ["Ca", 0.4825, 0.8339, 0.946], ["Pr", 0.0567, 0.9226, 0.8709], ["O", 0.0556, 0.0815, 0.6657], ["O", 0.3763, 0.08, 0.6656], ["Ca", 0.9047, 0.4825, 0.6419], ["Ca", 0.9146, 0.1779, 0.6479], ["O", 0.2669, 0.1876, 0.7144], ["Ca", 0.5278, 0.1676, 0.5436], ["Ca", 0.9793, 0.0415, 0.5935], ["O", 0.9263, 0.8575, 0.7117], ["O", 0.089, 0.9419, 0.5633], ["Ca", 0.8191, 0.6438, 0.6913], ["O", 0.3155, 0.0924, 0.5208]]}, "definitions": "The barrier for holes is the channel's valence edge less the insulator's, and that for electrons is the insulator's conduction edge less the channel's. By our own rule, the glass's valence edge passes over one filled level for every 20 anions, which in oxides usually puts it 0.2 to 0.7 eV under the highest, and with nitrogen can put it further. Its conduction edge passes over up to as many empty levels that are spread over fewer than ten atoms.", "notes_on_the_results": {"caveats": ["Half or more of this design's stacks partly crystallised, so its mean barriers aren't those of a wholly amorphous insulator."]}, "run_times": ["r²SCAN and HSE06 on the channel's crystal in our DFT code (4 atoms): 11 s on 16 vCPUs (Intel Xeon).", "melt, quench and vibrations of the glass with PET-MAD, 6 runs (115 atoms): 1,529 to 2,124 s each on 4 vCPUs (AMD EPYC).", "r²SCAN relaxation of the glass in our DFT code, 6 runs (115 atoms): 325 to 886 s each on 16 vCPUs (Intel Xeon).", "levels of the glass in our DFT code, once with HSE06 and twice with dielectric-dependent PBE0, 6 runs (115 atoms): 472 to 1,372 s each on 16 vCPUs (Intel Xeon).", "melt and quench of the insulator on the channel with PET-MAD, 10 runs (292 atoms): 1,113 to 1,655 s each on 16 vCPUs (AMD EPYC).", "r²SCAN relaxation of the stack in our DFT code, 10 runs (382 atoms): 579 to 1,709 s each on 16 vCPUs (Intel Xeon)."]}